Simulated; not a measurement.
{"formula": "BaRh2Ga5", "space_group": "Immm", "property": "Bader charges", "method": {"name": "r²SCAN, with Bader's analysis of the density", "program": "our DFT code", "known_error": "In our tests on over 100 crystals, our DFT code's and VASP's mean charges of an element differed by 0.01 e in the median, and by about 0.3 e at most, in perchlorates, where our DFT code's match a calculation with all the electrons."}, "notes": ["Sites are numbered by element in the order of the structure's list, and are given only where an element's atoms differ by 0.05 e or more.", "A Bader charge is not an oxidation state: in a salt it's usually smaller, and in an alloy it also counts how the atoms share the space.", "Our own script averages the atoms' charges, and gives any maximum of the density on a bond between two like atoms of a non-metal or metalloid to those atoms.", "Electrons between the atoms, as in an electride, count as an atom's unless the density has a maximum there."], "structure": {"cell": {"a": 4.202, "b": 7.107, "c": 10.602}, "sites": [["Ba", "2a", 0, 0, 0], ["Rh", "4j", 0.5, 0, 0.2781], ["Ga", "2d", 0.5, 0, 0.5], ["Ga", "8l", 0, 0.1926, 0.3349]], "relaxed_in": "r²SCAN", "starting_structure": "a calculated one from the Alexandria database"}, "values": {"mean_charges_e": {"Ba": 1.23, "Rh": -1.08, "Ga": 0.19}, "charges_of_unlike_sites_e": {"Ga1": 0.28, "Ga2": 0.16}, "mean_basin_volumes_Å3": {"Ba": 26.3, "Rh": 21.3, "Ga": 17.9}}, "ground_state": {"method": "r²SCAN", "program": "our DFT code", "energy_above_hull_meV_per_atom": 35, "magnetic_order": "none"}, "run_times": {"this_property": ["Our DFT code, r²SCAN single point with Bader charges (8 atoms, 576 k-points): 29 s on 4 vCPUs (AMD EPYC)."]}}